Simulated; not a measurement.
{"formula": "LaIrBr", "space_group": "P-3m1", "property": "Bader charges", "method": {"name": "r²SCAN+rVV10, with Bader's analysis of the density", "program": "our DFT code", "known_error": "In our tests on over 100 crystals, our DFT code's and VASP's mean charges of an element differed by 0.01 e in the median, and by about 0.3 e at most, in perchlorates, where our DFT code's match a calculation with all the electrons."}, "notes": ["A Bader charge is not an oxidation state: in a salt it's usually smaller, and in an alloy it also counts how the atoms share the space.", "Our own script averages the atoms' charges, and gives any maximum of the density on a bond between two like atoms of a non-metal or metalloid to those atoms.", "Electrons between the atoms, as in an electride, count as an atom's unless the density has a maximum there.", "The values leave out spin–orbit coupling."], "values": {"mean_charges_e": {"La": 1.75, "Ir": -1.02, "Br": -0.72}, "mean_basin_volumes_Å3": {"La": 21.9, "Ir": 23.8, "Br": 40.4}}, "structure": {"cell": {"a": 4.343, "c": 10.591}, "sites": [["La", "2c", 0, 0, 0.1813], ["Ir", "2d", "1/3", "2/3", 0.0046], ["Br", "2d", "1/3", "2/3", 0.6417]], "relaxed_in": "r²SCAN+rVV10", "starting_structure": "a calculated one from the Alexandria database"}, "ground_state": {"method": "r²SCAN+rVV10", "program": "our DFT code", "energy_above_hull_meV_per_atom": 12, "magnetic_order": "none"}, "notes_on_the_results": {"notes": ["The remaining notes are on the crystal's structure and ground state.", "The crystal's relaxation began in space group C2/m with 6 atoms in the primitive cell, and ended within 0.03 Å of the higher symmetry of space group P-3m1."]}, "run_times": {"this_property": ["Our DFT code, r²SCAN+rVV10 single point with Bader charges (6 atoms, 576 k-points): 19 s on 16 vCPUs (Intel Xeon)."]}}